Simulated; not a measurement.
{"formula": "Ba3Au2Sn7", "space_group": "Cmmm", "property": "electric field gradients and quadrupole couplings", "method": {"name": "r²SCAN", "program": "dft", "known_error": "These runs use's own PAW data, which differ from the ground state's."}, "notes": ["The gradients are for atoms at rest. Vzz is the tensor's principal value of largest size. A coupling is the size of eQVzz/h, for the isotope's tabulated quadrupole moment Q (Stone, IAEA, INDC(NDS)-0833, 2021). A site's number counts its element's sites in the structure's order.", "Spin–orbit coupling is left out, which can move the gradients at and beside Au and Sn. In our tests it moved some heavy elements' by next to nothing, and Bi's in Bi₂Se₃ by over half."], "caution": "Some of these results are doubtful; see the notes after them.", "structure": {"cell": {"a": 4.879, "b": 29.611, "c": 4.977}, "sites": [["Ba", "2a", 0, 0, 0], ["Ba", "4j", 0, 0.3195, 0.5], ["Au", "4i", 0, 0.1313, 0], ["Sn", "2c", 0.5, 0, 0.5], ["Sn", "4i", 0, 0.2233, 0], ["Sn", "4i", 0, 0.4155, 0], ["Sn", "4j", 0, 0.0841, 0.5]], "relaxed_in": "r²SCAN", "starting_structure": "a calculated one from the Alexandria database"}, "values": {"sites": {"Ba1": {"Vzz_1e21_V_per_m2": 3.2, "asymmetry": 0.61, "isotope": "137Ba", "quadrupole_coupling_size_MHz": 18.2, "highest_NQR_line_MHz": 9.67}, "Ba2": {"Vzz_1e21_V_per_m2": -1.46, "asymmetry": 0.44, "isotope": "137Ba", "quadrupole_coupling_size_MHz": 8.33, "highest_NQR_line_MHz": 4.29}, "Au": {"Vzz_1e21_V_per_m2": 3.05, "asymmetry": 0.3, "Vzz_axis": "along c", "isotope": "197Au", "quadrupole_coupling_size_MHz": 40.4, "highest_NQR_line_MHz": 20.5}, "Sn1": {"Vzz_1e21_V_per_m2": 15.1, "asymmetry": 0.08}, "Sn2": {"Vzz_1e21_V_per_m2": 12.8, "asymmetry": 0.77}, "Sn3": {"Vzz_1e21_V_per_m2": 15.7, "asymmetry": 0.85}, "Sn4": {"Vzz_1e21_V_per_m2": -14.5, "asymmetry": 0.67}}}, "ground_state": {"method": "r²SCAN", "program": "dft", "energy_above_hull_meV_per_atom": 83, "magnetic_order": "none"}, "notes_on_the_results": {"notes": ["At Au, a coarser mesh of k-points changes the gradient by 12%.", "By Löwdin's projections in the DFT code, Au's d orbitals hold 9.61 electrons, and dxy + dx²−y² − (dxz + dyz)/2 − dz² is +0.01, with z along the axis of Vzz. These counts move charge from anions to cations, so they compare only between sites with like neighbours, and to about 0.03 electron. A positive imbalance makes Vzz more positive, but uneven p orbitals, which aren't counted, often outweigh it.", "The gradient at Au is less sure than the known error says. Those of linear gold(I) were 11 to 38% too small, and those of square-planar gold(III) up to 1.9 mm/s off, most of all where the measured one is near zero.", "At Ba1, Ba2, Sn1, Sn2, Sn3 and Sn4, a coarser mesh of k-points may change the gradient by up to a quarter, or by 0.04 × 10²¹ V/m² where it is small.", "Where the asymmetry is near 1, Vzz's sign and axis say little."]}, "run_times": {"this_property": ["r²SCAN single point with electric field gradients (12 atoms, 640 k-points): 2.5 min on 4 vCPUs (Intel Xeon).", "r²SCAN single point with electric field gradients on a coarser k-mesh as a check (12 atoms, 240 k-points): 28 s on 4 vCPUs (Intel Xeon).", "r²SCAN single point (12 atoms, 240 k-points): 28 s on 16 vCPUs (Intel Xeon).", "Together these used 20 vCPU-minutes."]}}